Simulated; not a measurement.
{"formula": "Ce2NiB10", "space_group": "Pbam", "property": "optical response and colour of a metal", "method": {"name": "r²SCAN", "program": "dft", "known_error": "In our tests on 21 metals, its reflectance near 633 nm missed the measured one by 4 percentage points in the median, but by 19 to 28 in copper, TiN and AuAl₂, and in an earlier test by 38 in VN."}, "notes": ["The spectrum is that of independent particles, without local fields or spin–orbit coupling. The free electrons' damping isn't calculated, but taken as 0.1 eV. The transitions between bands are smeared by 0.1 eV, and their lifetimes, which would smooth peaks and dips, are left out.", "A reflectance is a flat surface's at normal incidence, and the colour is that of its mirror reflection in daylight. They and ε are means over polarisations. The film is free-standing and has that mean ε, and the sunlight is AM1.5G. The sphere is far smaller than the wavelength, and a value for a range is a mean over photon energy.", "These are the figures of the magnetic order that is given, and can change much with that order. The plasma energy and colour can be far off if the moments are false. Correlation, which makes the electrons of a narrow f band heavier, is left out, so the real plasma energies are probably lower. r²SCAN misplaces the f levels of Ce, so the transitions from or to them are unreliable.", "The lowest plasmon is taken as the first energy at which ε₁ rises through zero with an ε₂ under 2, or under 5 if that zero is sharp. The strongest peak of energy loss can lie far higher. Over 8 eV ε₁ often grazes zero, so the plasmon can be many eV wide, and another zero could have counted. Its energy hasn't been tested against measurement.", "The remaining notes are on the crystal's structure and ground state.", "r²SCAN leaves the 4f electron of trivalent Ce at the Fermi level, which can make an insulator a metal. A partly filled 4f shell has several states in r²SCAN, and a calculation can end in one that is up to 0.1 eV per atom above the lowest.", "r²SCAN can give a metal moments that are too large, or that the real one lacks, and can choose the wrong order."], "values": {"unscreened_plasma_energy_of_free_electrons_eV": 2.46, "least_unscreened_plasma_energy_over_polarisations_eV": 2.07, "polarisation_of_plasmon_and_onset": "along a", "lowest_plasmon_eV": 17.71, "interband_onset_eV": null, "reflectance_percent": {"450 nm": 41, "550 nm": 42, "633 nm": 45, "650 nm": 46}, "permittivity_at_633_nm": {"ε1": 2.3, "ε2": 14}, "interband_ε2": {"0.5 eV": 55, "0.75 eV": 34, "1 eV": 22, "1.25 eV": 18, "1.5 eV": 18, "2 eV": 13, "3 eV": 12, "5 eV": 7.2}, "colour_CIELAB": {"L*": 71, "a*": 2, "b*": 2, "C*": 3}, "sunlight_absorbed_by_an_opaque_piece_percent": 51, "daylight_through_a_10_nm_film_percent": 35, "width_of_hyperbolic_range_eV": 0.0, "absorption_of_a_small_sphere_in_water_um2_per_um3": {"400 to 700 nm": 16, "700 to 1350 nm": 6.7}, "mean_interband_ε2_from_800_to_2500_nm": 27}, "structure": {"cell": {"a": 5.604, "b": 11.15, "c": 4.168}, "sites": [["Ce", "4g", 0.1866, 0.3622, 0], ["Ni", "2b", 0, 0, 0.5], ["B", "4h", 0.031, 0.187, 0.5], ["B", "4h", 0.1266, 0.5407, 0.5], ["B", "4h", 0.1579, 0.6977, 0.5], ["B", "8i", 0.1993, 0.1135, 0.1996]], "relaxed_in": "r²SCAN", "starting_structure": "a measured one from the Crystallography Open Database"}, "ground_state": {"method": "r²SCAN", "program": "dft", "energy_above_hull_meV_per_atom": 0, "magnetic_order": "ferromagnetic"}, "notes_on_the_results": {"notes": ["The free electrons' plasma energy is 2.46 eV (2.8 along a, 2.1 along b and 2.5 along c). The plasmon is given for light polarised along a, where the crystal conducts best. That polarisation's ε₁ first rises through zero at 1.02 eV, but with an ε₂ of 20 that is too damped to count as a plasmon. The lowest zero that is sharp, or has little loss, is the plasmon at 17.71 eV.", "For light polarised along a, the ε₂ of the transitions between bands is already over 1 at 0.3 eV, the lowest energy that is looked at, so no onset is given. A clear window, in which it stays under 1 just above the plasmon, is looked for only where the plasmon lies under 5 eV.", "At 633 nm, depending on the polarisation, it reflects 47% along a, 42% along b and 47% along c, a contrast of 6 points by the unrounded values.", "The absorption of a small sphere of it in water has no strong, clear peak between 0.5 and 5 eV, but rises to 44 μm² per μm³ by 5 eV. The sphere's plasmon needs ε₁ near −3.5 and a small ε₂.", "From 1.53 eV to 1.95 eV, ε₁ is negative for one polarisation and positive for another, and that is the widest of several such stretches. But to count as hyperbolic it has to be larger in size than ε₂ in both, and no such range is 0.05 eV wide. Within that stretch it comes nearest at 1.76 eV, where ε is 5.3 + 18i along a, 4.2 + 15i along b and −1.6 + 16i along c."]}, "run_times": {"this_property": ["r²SCAN single point with independent-particle optics (26 atoms, 360 k-points, 146 empty bands, spin-polarised): 45 min on 32 vCPUs (Intel Xeon)."]}}